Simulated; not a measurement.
{"formula": "Rb2TeS4", "space_group": "C2/m", "property": "orbital make-up of the electronic states", "method": {"name": "r²SCAN+rVV10, with Löwdin's projections of the states", "program": "our DFT code", "known_error": "In our tests on 61 crystals, our DFT code and VASP agreed within 0.05 eV on a centre and 1 point on a share nine times in ten, but another choice of orbitals often changes a share by 10 to 60% of itself, and typically moves a centre by 0.1 eV, or by 0.3 for an early metal's d and 0.7 for a metal's p."}, "notes": ["Our DFT code projects the states on free atoms' orbitals, made orthogonal by Löwdin's method, and our own script averages over energy, so counts and shares are approximate.", "A shell's centre is the mean energy of the middle 80% of its filled states, over all its element's atoms, and its marks are the means around their 10% and 90% points. Its count includes its share of the bonds, so a formally empty shell has one too.", "Energies are from the valence-band top, and states are counted down to −17 eV. A shell may have gaps between its marks, so its centre is a mean and needn't be a level. Weight in a distant band can pull a mark far out, and the centre too.", "The shares of the highest filled and the lowest empty state are means over any states that are degenerate with them. Those within 0.3 eV can differ, since a flatter band nearby can outweigh that state.", "The rest of the states lies in shells that aren't named, such as most elements' outer s, or in no orbital, as between the atoms. Most metals' empty p shells aren't projected on, so their neighbours' counts and shares take in part of that weight.", "These states are calculated without spin–orbit coupling, which would split Rb 4p and Te 5p.", "The remaining notes are on the crystal's structure and ground state.", "The gap in r²SCAN+rVV10 is typically 20 to 30% too narrow, by our tests."], "structure": {"cell": {"a": 10.8, "b": 8.146, "c": 4.997, "beta": 113.5}, "sites": [["Rb", "4i", 0.3228, 0, 0.6883], ["Te", "2a", 0, 0, 0], ["S", "8j", 0.0732, 0.2376, 0.7118]], "relaxed_in": "r²SCAN+rVV10", "starting_structure": "a calculated one, made by putting other elements into a structure from the Materials Project or the Crystallography Open Database and relaxing it with the learned potential PET-OMat"}, "values": {"filled_shells": {"Rb 4p": {"electrons_per_atom": 6.0, "centre_eV": -10.77, "lower_mark_eV": -11.1, "upper_mark_eV": -10.5}, "Te 5s": {"electrons_per_atom": 1.9, "centre_eV": -10.58, "lower_mark_eV": -13.0, "upper_mark_eV": -4.1}, "Te 5p": {"electrons_per_atom": 3.7, "centre_eV": -2.77, "lower_mark_eV": -7.3, "upper_mark_eV": -1.1}, "S 3p": {"electrons_per_atom": 4.5, "centre_eV": -2.96, "lower_mark_eV": -6.9, "upper_mark_eV": -0.4}}, "shares_within_0.3_eV_of_the_valence_band_top_percent": {"S 3p": 88, "Te 5s": 4, "Te 5p": 3, "the rest": 5}, "shares_within_0.3_eV_of_the_conduction_band_bottom_percent": {"S 3p": 50, "Te 5p": 28, "the rest": 23}, "shares_of_the_highest_filled_state_percent": {"S 3p": 89, "Te 5s": 5, "Te 5p": 2, "the rest": 5}, "shares_of_the_lowest_empty_state_percent": {"S 3p": 56, "Te 5p": 24, "the rest": 20}}, "ground_state": {"method": "r²SCAN+rVV10", "program": "our DFT code", "energy_above_hull_meV_per_atom": 0, "magnetic_order": "none"}, "notes_on_the_results": {"notes": ["The highest energy at which Rb 4p holds most of the states is −10.44 eV, with no empty range between that and the next filled states."]}, "run_times": {"this_property": ["Our DFT code, r²SCAN+rVV10 single point with density of states (7 atoms, 96 k-points, 972-point k-mesh for the density of states): 14 s on 16 vCPUs (AMD EPYC)."]}}